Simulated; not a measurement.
{"material": "amorphous SiO₂/largely crystalline HfO₂ with an oxide layer of 75% Ca and 25% Ti", "family": "dipole layers between amorphous silica and largely crystalline hafnia", "design": {"dopant": "Ti", "codopant": "Ca", "share": 75}, "added_cations_1e14_per_cm2": {"Ca": 5.44, "Ti": 1.81}, "method": "Learned potentials made this structure. NEP89 quenched the two films, and PET-MAD relaxed them, and then, with every mass set to 25 u, melted the middle of the stack at 5000 K, held it at 3200 K for 4.5 ps, cooled it to 1400 K in 9 ps and then to 100 K, and relaxed it. r²SCAN at 500 eV (PAW, Γ point, dipole correction) then relaxed it for up to 12 steps, towards 0.12 eV/Å. Atoms tagged 0 stayed where the potentials put them, and those tagged 2 moved as one body. The undoped stacks' and crystalline oxides' values were calculated beforehand in the DFT code, with the same PAW files. A threshold shift is the vacuum step of a blank, which is the same stack with a layer of HfO₂, less this stack's.", "check_against_measurements": "This method missed its check: for six elements, differences between mean shifts were 0.32 V off, where 0.25 was allowed and predicting no change gives 0.44. That supports a large change's direction, and not its size. The other quantities are unchecked. No measured shift was compared for Ca. Measured with Ti alone, in other stacks: about +0.25 V for 1 nm of its oxide (Maeng et al., Applied Physics Letters 96, 082905, 2010).", "limits": "There is no silicon channel, gate metal or fixed charge, and the layer was put at the interface by hand. The potentials have no explicit long-range electrostatics. PET-MAD's energies favour large dipoles more than r²SCAN's do, so it probably exaggerates differences between layers. The slab's free faces can set its gap. The melt's height is fixed by an assumed volume for each oxide, which the added thickness mostly repeats.", "note": "This is one small glass. Its step scatters from glass to glass by 0.6 to 1.2 V, depending on the layer, so only the mean of many is a prediction. A state's shares are as the DFT code divides it among the atoms, and another division would give other shares.", "zero_of_the_shifts": "The blank only adds HfO₂ to HfO₂, which should shift nothing, yet its vacuum step lies 0.26 ± 0.05 V from that of the stack with no layer, for an unknown cause. So the zero of these shifts is unsure by about that much, and those from the blank were mostly more negative than the measured ones.", "threshold_shift_of_all_cells_V": {"mean": -0.563, "standard_error": 0.072, "cells": 128, "mean_from_the_stack_with_no_layer": -0.298}, "r2SCAN": {"vacuum_step_hafnia_less_silica_eV": -0.55, "slab_gap_eV": 3.44, "highest_filled_state_shares": {"O": 0.95, "Si": 0.0, "Hf": 0.04, "Ti": 0.0, "Ca": 0.01}, "lowest_empty_state_shares": {"O": 0.2, "Si": 0.0, "Hf": 0.05, "Ti": 0.74, "Ca": 0.0}, "threshold_shift_V": -1.226, "largest_force_left_eV_per_angstrom": 0.112, "dopants": {"Ca": {"effective_coordination_number": 4.85, "oxygen_bond_angstrom": 2.359, "share_of_its_oxygens_on_Si": 0.58, "share_of_its_oxygens_on_Hf": 0.75}, "Ti": {"effective_coordination_number": 5.17, "oxygen_bond_angstrom": 1.945, "share_of_its_oxygens_on_Si": 0.09, "share_of_its_oxygens_on_Hf": 0.91}}, "Si_O_Si_bridges": 40, "oxygens_on_one_Si": 16, "O_O_bonds": 0}, "structure_from_the_learned_potentials": {"cell_angstrom": [10.5, 10.5, 29.0], "elements": "O O Si O Si Si Si O O O O Si O O O O O O O Si O Si O Si O Si Si O O Si O Si O O O O O Si O O Si O Si Si O O Si O O O O Si Si O O O Si O Si O O O O O O O O Si O Si Si O O O O O Hf O O Hf Hf Hf O O Hf O O O O O Hf O O Hf Hf Hf Hf O O O O O Hf O Hf O O O Hf O O O O O O O Hf Hf Hf Hf Hf O Hf Hf O O O O O O Hf O O Hf O O O Hf O O Hf O O O Ti O O O O Ti O O O O Ca Ca O Ca Ca Ca O Ca", "tags": "101011100100100101101010100100100100001110111010000001001110011101100010112121111111211222211212121111211221211222221111112121111111211112211111111111111111111111", "positions_angstrom": [[4.076, 1.381, 12.487], [4.858, 1.587, 7.638], [4.933, 6.811, 9.52], [4.294, 5.002, 6.716], [0.938, 3.285, 11.075], [3.077, 0.855, 11.312], [1.696, 9.79, 13.249], [9.667, 4.363, 6.12], [8.791, 8.791, 8.264], [1.786, 1.896, 11.193], [9.619, 6.216, 7.784], [8.195, 3.984, 6.741], [5.781, 8.839, 12.942], [8.882, 0.385, 5.169], [7.023, 5.058, 6.385], [10.074, 3.176, 10.237], [2.601, 3.229, 5.904], [6.979, 10.224, 11.055], [0.748, 3.662, 12.645], [2.325, 1.642, 6.005], [2.692, 9.115, 14.432], [7.65, 1.052, 6.015], [3.748, 1.048, 9.863], [9.894, 7.629, 8.52], [9.774, 6.248, 12.596], [5.708, 5.776, 6.973], [1.197, 8.036, 6.244], [1.846, 4.456, 10.435], [0.794, 8.129, 7.842], [0.125, 5.529, 6.69], [7.878, 7.723, 11.636], [8.999, 10.402, 8.269], [2.305, 1.253, 7.608], [4.976, 6.413, 15.605], [0.942, 1.291, 5.262], [7.701, 0.554, 7.567], [5.988, 5.991, 8.56], [3.509, 1.893, 8.515], [6.776, 1.601, 14.468], [8.732, 10.322, 14.81], [6.188, 5.803, 14.706], [0.524, 9.231, 5.392], [8.351, 1.261, 14.156], [6.517, 8.698, 11.53], [4.186, 5.773, 10.498], [8.339, 3.732, 8.338], [3.009, 5.098, 11.386], [3.242, 3.494, 8.524], [4.696, 9.592, 7.081], [5.389, 7.23, 6.311], [7.774, 2.646, 5.962], [4.857, 0.524, 6.38], [4.173, 8.086, 6.988], [7.587, 2.491, 10.624], [3.883, 7.493, 8.482], [3.593, 0.827, 5.396], [8.557, 3.672, 9.936], [5.627, 7.987, 10.378], [8.976, 6.535, 11.223], [1.544, 5.079, 7.35], [6.196, 0.616, 5.481], [8.309, 5.128, 10.654], [5.722, 5.736, 13.16], [9.911, 7.241, 10.094], [0.556, 6.672, 5.623], [9.11, 0.473, 9.806], [2.299, 6.184, 12.33], [10.387, 0.167, 5.749], [2.803, 8.039, 6.128], [2.924, 4.26, 7.119], [8.083, 0.924, 11.0], [10.269, 0.291, 7.359], [7.882, 2.873, 19.406], [8.514, 1.009, 20.919], [6.06, 4.617, 22.007], [5.495, 2.658, 17.296], [1.786, 6.363, 22.984], [5.008, 6.391, 20.516], [1.381, 9.434, 17.208], [1.594, 6.511, 19.245], [8.945, 6.403, 16.378], [9.787, 10.046, 16.582], [3.024, 4.737, 19.169], [8.445, 8.096, 21.107], [9.471, 1.114, 22.762], [9.924, 6.401, 18.186], [9.773, 10.028, 18.636], [6.059, 1.116, 22.015], [8.257, 2.864, 23.109], [3.115, 8.115, 22.946], [6.948, 6.369, 21.389], [10.117, 3.116, 18.067], [2.582, 9.888, 11.797], [1.786, 9.86, 22.988], [4.024, 8.121, 21.096], [6.949, 2.865, 21.39], [1.581, 3.082, 19.222], [8.255, 6.358, 23.104], [2.07, 6.787, 17.295], [3.746, 2.003, 15.112], [10.32, 8.008, 15.674], [0.438, 8.139, 19.759], [9.473, 4.615, 22.749], [0.527, 1.321, 19.588], [7.219, 2.892, 16.392], [3.111, 1.112, 22.935], [0.034, 2.856, 22.046], [2.161, 2.99, 17.274], [6.949, 9.866, 21.392], [8.431, 4.617, 21.06], [2.537, 6.387, 21.128], [8.254, 9.86, 23.115], [0.033, 6.362, 22.048], [0.033, 9.86, 22.057], [6.058, 8.116, 22.016], [0.746, 4.61, 23.822], [4.04, 4.637, 21.04], [4.03, 1.124, 21.06], [3.902, 1.538, 17.123], [8.978, 4.702, 19.095], [2.564, 2.504, 13.597], [8.226, 8.284, 17.157], [9.471, 8.115, 22.758], [8.881, 8.138, 19.132], [3.113, 4.616, 22.934], [2.987, 8.234, 19.307], [8.359, 1.188, 17.311], [2.465, 9.982, 21.108], [0.414, 1.099, 16.186], [8.076, 4.621, 17.144], [0.835, 5.463, 13.715], [4.956, 9.881, 20.546], [0.746, 1.115, 23.831], [0.293, 3.021, 16.117], [6.434, 4.198, 15.041], [0.387, 8.954, 13.063], [2.545, 2.864, 21.081], [1.785, 2.861, 22.982], [0.744, 8.109, 23.829], [7.264, 9.446, 19.42], [1.457, 9.861, 19.25], [1.772, 3.868, 14.89], [0.484, 4.74, 19.756], [5.027, 2.872, 20.509], [9.148, 1.445, 19.037], [1.501, 0.861, 13.651], [8.641, 1.13, 12.528], [7.67, 6.366, 19.424], [7.58, 6.658, 14.916], [1.673, 8.0, 15.934], [2.116, 6.555, 14.826], [4.749, 10.343, 16.644], [10.168, 5.145, 15.391], [9.041, 2.541, 14.945], [5.857, 8.853, 17.836], [8.941, 8.334, 13.682], [3.12, 1.09, 19.027], [4.905, 0.066, 14.33], [3.303, 5.059, 16.492], [5.794, 3.462, 12.907], [3.6, 3.933, 12.372], [3.981, 7.283, 13.506]]}, "structure_after_r2SCAN": {"cell_angstrom": [10.5, 10.5, 29.0], "elements": "O O Si O Si Si Si O O O O Si O O O O O O O Si O Si O Si O Si Si O O Si O Si O O O O O Si O O Si O Si Si O O Si O O O O Si Si O O O Si O Si O O O O O O O O Si O Si Si O O O O O Hf O O Hf Hf Hf O O Hf O O O O O Hf O O Hf Hf Hf Hf O O O O O Hf O Hf O O O Hf O O O O O O O Hf Hf Hf Hf Hf O Hf Hf O O O O O O Hf O O Hf O O O Hf O O Hf O O O Ti O O O O Ti O O O O Ca Ca O Ca Ca Ca O Ca", "tags": "101011100100100101101010100100100100001110111010000001001110011101100010112121111111211222211212121111211221211222221111112121111111211112211111111111111111111111", "positions_angstrom": [[4.022, 1.542, 12.464], [4.858, 1.587, 7.638], [4.957, 6.852, 9.51], [4.294, 5.002, 6.716], [0.927, 3.426, 11.014], [3.049, 0.987, 11.291], [1.641, 9.971, 13.17], [9.667, 4.363, 6.12], [8.791, 8.791, 8.264], [1.778, 2.037, 11.085], [9.619, 6.216, 7.784], [8.195, 3.984, 6.741], [5.726, 9.016, 12.872], [8.882, 0.385, 5.169], [7.023, 5.058, 6.385], [10.054, 3.282, 10.206], [2.601, 3.229, 5.904], [6.958, 10.331, 10.992], [0.726, 3.833, 12.569], [2.325, 1.642, 6.005], [2.634, 9.35, 14.376], [7.65, 1.052, 6.015], [3.77, 1.076, 9.861], [9.894, 7.629, 8.52], [9.692, 6.39, 12.596], [5.708, 5.776, 6.973], [1.197, 8.036, 6.244], [1.834, 4.597, 10.367], [0.794, 8.129, 7.842], [0.125, 5.529, 6.69], [7.832, 7.842, 11.584], [8.999, 10.402, 8.269], [2.305, 1.253, 7.608], [4.927, 6.699, 15.496], [0.942, 1.291, 5.262], [7.701, 0.554, 7.567], [5.988, 5.991, 8.56], [3.509, 1.893, 8.515], [6.722, 1.873, 14.357], [8.66, 10.587, 14.752], [6.138, 6.076, 14.608], [0.524, 9.231, 5.392], [8.298, 1.522, 14.079], [6.476, 8.819, 11.475], [4.215, 5.833, 10.494], [8.339, 3.732, 8.338], [2.983, 5.228, 11.342], [3.242, 3.494, 8.524], [4.696, 9.592, 7.081], [5.389, 7.23, 6.311], [7.774, 2.646, 5.962], [4.857, 0.524, 6.38], [4.173, 8.086, 6.988], [7.556, 2.572, 10.568], [3.883, 7.493, 8.482], [3.593, 0.827, 5.396], [8.532, 3.756, 9.931], [5.619, 8.082, 10.313], [8.912, 6.631, 11.215], [1.544, 5.079, 7.35], [6.196, 0.616, 5.481], [8.258, 5.211, 10.645], [5.658, 5.97, 13.07], [9.9, 7.268, 10.091], [0.556, 6.672, 5.623], [9.112, 0.522, 9.786], [2.269, 6.338, 12.251], [10.387, 0.167, 5.749], [2.803, 8.039, 6.128], [2.924, 4.26, 7.119], [8.068, 1.022, 10.949], [10.269, 0.291, 7.359], [7.815, 3.234, 19.299], [8.422, 1.374, 20.81], [5.971, 5.0, 21.895], [5.448, 2.984, 17.2], [1.696, 6.746, 22.872], [4.933, 6.775, 20.386], [1.307, 9.728, 17.093], [1.512, 6.857, 19.156], [8.895, 6.712, 16.294], [9.747, 10.342, 16.492], [2.943, 5.1, 19.051], [8.35, 8.476, 20.997], [9.382, 1.498, 22.65], [9.862, 6.747, 18.103], [9.734, 10.372, 18.537], [5.97, 1.499, 21.902], [8.168, 3.247, 22.996], [3.026, 8.498, 22.833], [6.859, 6.752, 21.277], [10.064, 3.468, 17.985], [2.563, 10.016, 11.756], [1.697, 10.243, 22.876], [3.941, 8.504, 20.996], [6.86, 3.249, 21.277], [1.518, 3.437, 19.126], [8.166, 6.742, 22.992], [1.998, 7.087, 17.203], [3.692, 2.227, 15.048], [10.259, 8.295, 15.568], [0.366, 8.488, 19.685], [9.383, 4.998, 22.637], [0.445, 1.68, 19.511], [7.19, 3.209, 16.332], [3.022, 1.496, 22.823], [-0.055, 3.24, 21.934], [2.107, 3.3, 17.185], [6.86, 10.25, 21.28], [8.326, 4.994, 20.955], [2.472, 6.762, 21.02], [8.165, 10.244, 23.003], [-0.056, 6.745, 21.936], [-0.056, 10.244, 21.945], [5.969, 8.5, 21.904], [0.657, 4.993, 23.71], [3.962, 5.022, 20.936], [3.953, 1.503, 20.962], [3.874, 1.847, 17.052], [8.917, 5.056, 19.011], [2.501, 2.688, 13.549], [8.176, 8.611, 17.059], [9.382, 8.498, 22.646], [8.82, 8.496, 19.041], [3.024, 5.0, 22.822], [2.904, 8.6, 19.188], [8.314, 1.532, 17.225], [2.398, 10.346, 21.001], [0.335, 1.415, 16.071], [8.012, 4.955, 17.065], [0.807, 5.672, 13.659], [4.88, 10.259, 20.427], [0.656, 1.498, 23.719], [0.239, 3.337, 16.051], [6.392, 4.481, 14.965], [0.354, 9.109, 12.95], [2.475, 3.24, 20.976], [1.695, 3.245, 22.87], [0.655, 8.492, 23.717], [7.208, 9.825, 19.305], [1.399, 10.194, 19.149], [1.731, 4.109, 14.798], [0.408, 5.086, 19.69], [4.951, 3.253, 20.39], [9.086, 1.785, 18.956], [1.432, 1.044, 13.53], [8.62, 1.273, 12.467], [7.594, 6.737, 19.309], [7.53, 6.929, 14.817], [1.604, 8.277, 15.841], [2.058, 6.81, 14.741], [4.723, 10.651, 16.599], [10.132, 5.42, 15.343], [8.98, 2.825, 14.833], [5.784, 9.133, 17.788], [8.889, 8.6, 13.594], [3.037, 1.435, 18.932], [4.89, 0.289, 14.298], [3.252, 5.366, 16.444], [5.748, 3.677, 12.888], [3.553, 4.071, 12.34], [3.903, 7.506, 13.424]]}, "run_times": ["melt and quench of 2 cells with the learned potential PET-MAD, 64 runs (162 atoms): 3,599 to 6,695 s each on 4 vCPUs (AMD EPYC, Intel Xeon).", "r²SCAN relaxation, 128 runs (162 atoms): 122 to 796 s each on 16 vCPUs (AMD EPYC, Intel Xeon).", "HSE06 single point, 4 runs (162 atoms): 448 to 781 s each on 16 vCPUs (AMD EPYC, Intel Xeon)."]}